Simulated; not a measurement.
{"formula": "LaCoN3", "space_group": "P-1", "property": "refractive index and optical absorption", "method": {"name": "r²SCAN by independent particles, moved to HSE06's gap, without excitons, local fields, phonons or spin–orbit coupling", "program": "dft"}, "notes": ["HSE06 can open a false gap in a magnetic chalcogenide, pnictide or intermetallic compound of V, Cr, Fe, Co or Ni that is really a metal, or make a real gap far too wide: in one of our tests three times the measured one.", "The onsets share the error of HSE06's gap. We have no test on such magnets, and in our tests on 44 magnetic insulators of 3d metals HSE06 missed the measured gap by 0.7 eV on average.", "The remaining notes are on the crystal's structure and ground state.", "r²SCAN can choose the wrong magnetic order, or give one to a crystal that really has none.", "r²SCAN puts the magnetic metals Cr, Fe and Co too low in energy beside many of their compounds, so this crystal's energy above the hull may be too high."], "caution": "Some of these results are doubtful; see the notes after them.", "values": {"refractive_index_at_long_wavelengths": 2.99, "electronic_permittivity": 8.93, "refractive_index_at_589_nm": 3.71, "refractive_index_at_589_nm_by_polarisation": {"at 42° from b": 2.85, "at 32° from a": 3.19, "at 36° from c": 4.83}, "birefringence_at_long_wavelengths": 1.389, "birefringence_at_589_nm": 1.971, "abbe_number": null, "onset_of_direct_absorption_at_1_per_μm_eV": 1.89, "onset_above_band_gap_eV": 0.24, "onset_of_direct_absorption_at_10_per_μm_eV": 2.01, "direct_absorption_at_589_nm_per_μm": 14, "efficiency_of_an_ideal_solar_cell_0.5_μm_thick_by_direct_absorption_percent": 21.2}, "structure": {"cell": {"a": 4.215, "b": 5.41, "c": 7.011, "alpha": 85.77, "beta": 89.04, "gamma": 75.26}, "sites": [["La", "2i", 0.2048, 0.0866, 0.208], ["Co", "2i", 0.3887, 0.4502, 0.8678], ["N", "2i", 0.1789, 0.2005, 0.5727], ["N", "2i", 0.2523, 0.3267, 0.6866], ["N", "2i", 0.3356, 0.7741, 0.9533]], "relaxed_in": "r²SCAN", "starting_structure": "a calculated one from the Alexandria database"}, "ground_state": {"method": "r²SCAN", "program": "dft", "energy_above_hull_meV_per_atom": 36, "magnetic_order": "antiferromagnetic"}, "notes_on_the_results": {"notes": ["The shift to HSE06's gap, of 1.27 eV, is probably set by d or f levels. It would then be false for the other transitions, and this spectrum far from the real one.", "Every transition is moved up by 1.27 eV, which makes the least direct gap 1.89 eV, as in HSE06. The band gap in HSE06 is 1.65 eV, and without phonons nothing is absorbed between the two.", "The transition across r²SCAN's least direct gap is weak: its Kane energy 2|p|²/m is 0.07 eV, as a mean over polarisations. The first transition at that point whose mean Kane energy is 1 eV or more lies 2.79 eV higher.", "Some polarisation reaches 1 per μm at 1.89 eV, and at 1.98 eV all of them do, a spread of 0.09 eV. The first polarisation lies along b and the last at 40° from c, 82° apart.", "Up to 9 eV, the mean ε₂, smoothed, has peaks of 4.7 at 2.2 eV, 14 at 3.3 eV, 6.7 at 6.0 eV and 3.7 at 8.0 eV.", "Light of 589 nm lies above the direct gap, so the index there is the real part of a complex one, which we haven't tested and which can change fast with the wavelength. The mean index doesn't rise from 656 nm to 486, where it is 3.76 and 3.72, so it has no Abbe number.", "Sunlight (AM1.5G) offers 24.1 mA/cm² above the band gap of 1.65 eV, of which a film 500 nm thick on a mirror, with no reflection at its front, absorbs 17.2 by direct transitions. With only the radiative loss of a perfect absorber with that gap, a film's efficiency would be 21.2%. That is as uncertain as the absorption near the edge.", "The shift exceeds the gap that it corrects, so the strength of the absorption near the edge is uncertain. Where that absorption is strong, the index is uncertain too, even at long wavelengths. In a magnet one shift for all transitions is crude, and those within an ion's own shell, which colour many such crystals, are missing. r²SCAN misplaces the f levels of La, so the transitions from or to them are unreliable.", "If this gap lies between the filled and the empty d levels of Co, HSE06 may overstate it, since in pyrite it sets such levels over 1 eV farther apart than GW does (Zhang and Jiang, 2021, Front. Chem. 9, 747972). The onsets would then be too high, and the index too low.", "The remaining notes are on the crystal's structure and ground state.", "Where a spin is spread over several atoms, as here, the gap in r²SCAN was typically about half of HSE06's in our tests."], "on_the_method": {"known_error": "In our test on pyrite, in which so large a shift was set by d levels, this method put the edge of absorption over 1 eV too high."}}, "run_times": {"this_property": ["HSE06 single point with band energies (20 atoms, 30 k-points, bands at 12 k-points, spin-polarised): 1.9 min on 16 vCPUs (AMD EPYC).", "r²SCAN single point with independent-particle optics, 2 runs (20 atoms, 144 k-points, spin-polarised): 2.0 min (1 k-point for the optics, 95 empty bands) and 34 min (133 empty bands) on 16 vCPUs (AMD EPYC).", "Together these used 10 vCPU-hours."]}}